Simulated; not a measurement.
{"formula": "CaTiSi2O7", "space_group": "C2", "property": "infrared spectrum", "method": {"name": "r²SCAN, from the harmonic vibrations at Γ and the Born charges", "program": "dft", "known_error": "In our tests of r²SCAN on 200 measured infrared and Raman lines of 41 crystals, half of the frequencies were within 1.6% and nine in ten within 7%, soft ones worst, but no intensity was compared with a measurement."}, "notes": ["By symmetry, the optical modes are 14A + 16B, seen in both Raman and infrared spectra.", "Only a few kinds of bond are examined in naming a mode's motion, so it may also stretch others.", "The lines are at their harmonic, transverse frequencies. Stability away from Γ wasn't calculated. Intensities are areas, averaged over directions and for a mole of the formula as it's written. A relative one has the largest as 100. Brackets give the direction of the field that is absorbed. Only the main shares of the kinetic energy are given.", "The remaining notes are on the crystal's structure and ground state.", "In a wide-gap oxide of Ti, V, Nb, Ta, Mo or W, the gap in r²SCAN is typically 0 to 15% below the measured edge of absorption, by our tests."], "caution": "Some of these results are doubtful; see the notes after them.", "structure": {"cell": {"a": 6.72, "b": 8.293, "c": 4.595, "beta": 100.71}, "sites": [["Ca", "2a", 0, 0, 0], ["Ti", "2a", 0, 0.602, 0], ["Si", "4c", 0.2143, 0.2764, 0.4229], ["O", "2b", 0, 0.2046, 0.5], ["O", "4c", 0.1246, 0.7859, 0.2725], ["O", "4c", 0.1714, 0.4449, 0.2384], ["O", "4c", 0.2207, 0.6378, 0.7932]], "relaxed_in": "r²SCAN", "starting_structure": "a calculated one from the Alexandria database"}, "values": {"infrared_active_lines": 30, "strongest_line_cm-1": 856, "its_intensity_km_per_mol": 2229, "total_intensity_km_per_mol": 13015, "highest_polar_longitudinal_frequency_cm-1": 1106, "lines": [{"frequency_cm-1": 67, "symmetry": "B (⊥ b)", "relative_intensity": 7, "raman_active": true, "kinetic_energy": "Ca 78%"}, {"frequency_cm-1": 159, "symmetry": "B (⊥ b)", "relative_intensity": 0, "raman_active": true, "kinetic_energy": "O 79%"}, {"frequency_cm-1": 167, "symmetry": "A (∥ b)", "relative_intensity": 1, "raman_active": true, "kinetic_energy": "O 89%", "motion": "bends Si₂O₇ groups"}, {"frequency_cm-1": 197, "symmetry": "A (∥ b)", "relative_intensity": 0, "raman_active": true, "kinetic_energy": "O 65%, Ca 24%"}, {"frequency_cm-1": 217, "symmetry": "B (⊥ b)", "relative_intensity": 0, "raman_active": true, "kinetic_energy": "O 88%", "motion": "turns Si₂O₇ groups"}, {"frequency_cm-1": 231, "symmetry": "B (⊥ b)", "relative_intensity": 3, "raman_active": true, "kinetic_energy": "Ca 46%, O 42%"}, {"frequency_cm-1": 272, "symmetry": "B (⊥ b)", "relative_intensity": 57, "raman_active": true, "kinetic_energy": "Ti 47%, O 45%"}, {"frequency_cm-1": 285, "symmetry": "A (∥ b)", "relative_intensity": 15, "raman_active": true, "kinetic_energy": "Ti 41%, O 40%"}, {"frequency_cm-1": 319, "symmetry": "A (∥ b)", "relative_intensity": 2, "raman_active": true, "kinetic_energy": "O 70%, Ca 24%"}, {"frequency_cm-1": 327, "symmetry": "B (⊥ b)", "relative_intensity": 30, "raman_active": true, "kinetic_energy": "O 48%, Ti 38%"}, {"frequency_cm-1": 344, "symmetry": "A (∥ b)", "relative_intensity": 48, "raman_active": true, "kinetic_energy": "O 61%, Ti 24%", "motion": "stretches Ti–O"}, {"frequency_cm-1": 380, "symmetry": "B (⊥ b)", "relative_intensity": 29, "raman_active": true, "kinetic_energy": "O 86%", "motion": "bends Si₂O₇ groups"}, {"frequency_cm-1": 388, "symmetry": "B (⊥ b)", "relative_intensity": 5, "raman_active": true, "kinetic_energy": "O 51%, Si 36%", "motion": "bends Si₂O₇ groups"}, {"frequency_cm-1": 391, "symmetry": "A (∥ b)", "relative_intensity": 2, "raman_active": true, "kinetic_energy": "O 87%", "motion": "bends Si₂O₇ groups"}, {"frequency_cm-1": 413, "symmetry": "B (⊥ b)", "relative_intensity": 3, "raman_active": true, "kinetic_energy": "O 88%", "motion": "bends Si₂O₇ groups"}, {"frequency_cm-1": 449, "symmetry": "A (∥ b)", "relative_intensity": 1, "raman_active": true, "kinetic_energy": "O 92%", "motion": "bends Si₂O₇ groups"}, {"frequency_cm-1": 468, "symmetry": "B (⊥ b)", "relative_intensity": 16, "raman_active": true, "kinetic_energy": "O 55%, Si 19%, Ca 17%"}, {"frequency_cm-1": 482, "symmetry": "A (∥ b)", "relative_intensity": 4, "raman_active": true, "kinetic_energy": "O 59%, Si 37%", "motion": "bends Si₂O₇ groups"}, {"frequency_cm-1": 526, "symmetry": "B (⊥ b)", "relative_intensity": 0, "raman_active": true, "kinetic_energy": "O 60%, Si 26%", "motion": "bends Si₂O₇ groups"}, {"frequency_cm-1": 543, "symmetry": "A (∥ b)", "relative_intensity": 1, "raman_active": true, "kinetic_energy": "O 52%, Si 38%", "motion": "bends Si₂O₇ groups"}, {"frequency_cm-1": 561, "symmetry": "A (∥ b)", "relative_intensity": 7, "raman_active": true, "kinetic_energy": "O 89%", "motion": "bends Si₂O₇ groups"}, {"frequency_cm-1": 596, "symmetry": "B (⊥ b)", "relative_intensity": 38, "raman_active": true, "kinetic_energy": "O 66%, Si 21%", "motion": "bends Si₂O₇ groups"}, {"frequency_cm-1": 676, "symmetry": "A (∥ b)", "relative_intensity": 4, "raman_active": true, "kinetic_energy": "Si 56%, O 43%", "motion": "stretches Si–O symmetrically"}, {"frequency_cm-1": 846, "symmetry": "B (⊥ b)", "relative_intensity": 63, "raman_active": true, "kinetic_energy": "O 82%, Si 17%", "motion": "stretches Si–O"}, {"frequency_cm-1": 856, "symmetry": "A (∥ b)", "relative_intensity": 100, "raman_active": true, "kinetic_energy": "O 63%, Si 37%", "motion": "stretches Si–O antisymmetrically"}, {"frequency_cm-1": 880, "symmetry": "B (⊥ b)", "relative_intensity": 31, "raman_active": true, "kinetic_energy": "O 61%, Si 38%", "motion": "stretches Si–O antisymmetrically"}, {"frequency_cm-1": 941, "symmetry": "B (⊥ b)", "relative_intensity": 94, "raman_active": true, "kinetic_energy": "O 60%, Si 40%", "motion": "stretches Si–O antisymmetrically"}, {"frequency_cm-1": 949, "symmetry": "A (∥ b)", "relative_intensity": 4, "raman_active": true, "kinetic_energy": "O 72%, Si 27%", "motion": "stretches Si–O"}, {"frequency_cm-1": 987, "symmetry": "A (∥ b)", "relative_intensity": 0, "raman_active": true, "kinetic_energy": "O 75%, Si 25%", "motion": "stretches Si–O"}, {"frequency_cm-1": 996, "symmetry": "B (⊥ b)", "relative_intensity": 17, "raman_active": true, "kinetic_energy": "O 89%", "motion": "stretches Si–O antisymmetrically"}]}, "ground_state": {"method": "r²SCAN", "program": "dft", "energy_above_hull_meV_per_atom": 29, "magnetic_order": "none"}, "notes_on_the_results": {"notes": ["The second strongest line, at 941 cm⁻¹, is 94% as strong as the strongest, so a small error could make them change places.", "The Born charges, as means over directions and each element's atoms, are 2.47 for Ca, 5.24 for Ti, 3.85 for Si and −2.20 for O. A line's dipole needn't follow from the mean Born charges, since their principal values run from 2.95 to 4.58 for Si and from −4.24 to −1.19 for O."]}, "run_times": {"this_property": ["r²SCAN DFPT Γ-point phonons, permittivity and Born charges with their ground state (11 atoms, 75 k-points, further k-points of its own for the field's response): 16 s on 16 vCPUs (AMD EPYC)."]}}